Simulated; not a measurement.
{"formula": "ScRh3Sb2", "space_group": "C2/m", "property": "relaxed structure and formation energy", "method": {"name": "r²SCAN", "program": "dft", "known_error": "On compounds other than oxides and halides in our tests, it missed measured formation enthalpies by 0.06 eV per atom and volumes by 1.6% on average. Its competing phases and elements may have used any of our builds. Put on one zero, their energies agreed within 0.13 meV per atom in nine of ten, but about one magnetic run in fifty ended in another state."}, "notes": ["The values with spin–orbit coupling rest on a further run, with no atom moved. All the others leave it out.", "The hull is built from a list of measured and predicted phases of these elements, in the same method. Most of those were relaxed by a learned potential and then loosely by DFT, which in a few left the potential's cell as it was.", "In our tests the cohesive energies of 22 transition metals missed by 0.4 eV per atom on average, and a compound carries its elements' errors in proportion.", "The states at the Fermi level are averaged over about 0.1 eV.", "A label such as Sc1 counts that element's sites, in the structure's order.", "The formation energy is relative to hcp Sc (ferromagnetic in r²SCAN, unlike the real metal; the moments lower that metal by about 40 meV per Sc atom), fcc Rh and rhombohedral Sb.", "Our list of phases has no other structure of this formula, so none was compared."], "caution": "Some of these results are doubtful; see the notes after them.", "structure": {"cell": {"a": 18.146, "b": 4.167, "c": 9.352, "beta": 110.74}, "sites": [["Sc", "2a", 0, 0, 0], ["Sc", "4i", 0.1345, 0, 0.7043], ["Rh", "2d", 0, 0.5, 0.5], ["Rh", "4i", 0.035, 0, 0.3158], ["Rh", "4i", 0.2078, 0, 0.4068], ["Rh", "4i", 0.3089, 0, 0.0467], ["Rh", "4i", 0.3987, 0, 0.8387], ["Sb", "4i", 0.189, 0, 0.1269], ["Sb", "4i", 0.3621, 0, 0.5365], ["Sb", "4i", 0.4551, 0, 0.1904]], "relaxed_in": "r²SCAN", "before_relaxation": {"source": "a guess, made by putting other elements into a known structure and scaling its cell", "space_group": "C2/m", "cell": {"a": 17.088, "b": 4.107, "c": 9.956, "beta": 107.34}, "sites": [["Sc", "2a", 0, 0, 0], ["Sc", "4i", 0.1623, 0, 0.7082], ["Rh", "2d", 0, 0.5, 0.5], ["Rh", "4i", 0.0413, 0, 0.328], ["Rh", "4i", 0.2148, 0, 0.3923], ["Rh", "4i", 0.3171, 0, 0.0421], ["Rh", "4i", 0.3869, 0, 0.8068], ["Sb", "4i", 0.19, 0, 0.1252], ["Sb", "4i", 0.361, 0, 0.5416], ["Sb", "4i", 0.4581, 0, 0.2181]]}}, "values": {"formation_energy_eV_per_atom": -0.647, "energy_above_hull_meV_per_atom": 122, "cohesive_energy_eV_per_atom": 4.89, "band_gap_eV": 0.0, "states_at_fermi_level_per_eV_per_atom": 0.46, "unenhanced_sommerfeld_coefficient_mJ_per_K2_per_mol_of_atoms": 1.09, "density_g_per_cm3": 9.0, "volume_Å3_per_atom": 18.37, "magnetic_order": "none", "formation_energy_with_spin_orbit_eV_per_atom": -0.641, "band_gap_with_spin_orbit_eV": 0.0, "states_at_fermi_level_with_spin_orbit_per_eV_per_atom": 0.46, "dimensions_of_bonding": 3, "is_polar": false, "nearest_neighbours_Å": {"Rh–Sb": 2.51, "Sc–Rh": 2.79}, "neighbours": {"Sc1": "6 Rh (2 at 2.79 and 4 at 2.83 Å) and 6 Sb (4 at 3.03 and 2 at 3.21 Å)", "Sc2": "8 Rh at 3.01 to 3.62 Å and 7 Sb (4 at 3.01 to 3.08 and 3 at 3.67 to 3.72 Å)", "Rh1": "4 Sb (2 at 2.64 and 2 at 2.72 Å), 4 Rh at 2.91 Å and 4 Sc at 3.26 Å [cuboctahedron]", "Rh2": "4 Sb (2 at 2.57 and 2 at 2.81 Å), 3 Sc (1 at 2.79, 1 at 3.01 and 1 at 3.44 Å) and 5 Rh (2 at 2.91, 1 at 2.94 and 2 at 3.02 Å)", "Rh3": "4 Sb (1 at 2.52, 2 at 2.59 and 1 at 2.63 Å), 5 Rh (2 at 2.80, 1 at 2.94 and 2 at 3.19 Å) and 1 Sc at 3.48 Å", "Rh4": "4 Sb (1 at 2.51, 1 at 2.54 and 2 at 2.65 Å), 3 Rh (2 at 2.89 and 1 at 2.95 Å) and 3 Sc (2 at 3.02 and 1 at 3.62 Å)", "Rh5": "5 Sb at 2.66 to 3.08 Å, 2 Sc at 2.83 Å and 5 Rh (1 at 2.95, 2 at 3.02 and 2 at 3.19 Å)", "Sb1": "6 Rh at 2.52 to 2.71 Å and 4 Sc (1 at 3.21, 2 at 3.67 and 1 at 3.72 Å)", "Sb2": "7 Rh at 2.59 to 2.81 Å and 2 Sc at 3.08 Å", "Sb3": "6 Rh at 2.51 to 3.08 Å and 4 Sc (2 at 3.01 and 2 at 3.03 Å)"}, "shortest_distances_of_other_pairs_Å": {"Sb–Sb": 3.4}, "lowest_mixture_of_other_formulas": [{"formula": "RhSb", "space_group": "Pnma", "share_of_atoms": 0.417, "formation_energy_eV_per_atom": -0.524, "structure_is_from": "the Materials Project"}, {"formula": "Sc2Rh5Sb", "space_group": "Pbam", "share_of_atoms": 0.333, "formation_energy_eV_per_atom": -0.864, "structure_is_from": "Alexandria"}, {"formula": "ScRhSb", "space_group": "F-43m", "share_of_atoms": 0.25, "formation_energy_eV_per_atom": -1.05, "structure_is_from": "OQMD"}], "energy_above_that_mixture_meV_per_atom": 122}, "notes_on_the_results": {"notes": ["DFT reaches this structure both by itself and after a learned potential has taken the relaxation's first steps. No distortion of lower symmetry was looked for, except any that an order of spins or orbitals brings, so the crystal may be unstable against one.", "The crystal's relaxation moved far from the starting structure.", "No lower state came from starting with parallel or opposed spins."]}, "run_times": {"relaxation_and_ground_state": ["The learned potential PET-MAD, first guess at the structure, which DFT may not use (18 atoms): 14 s on 4 vCPUs (AMD EPYC).", "r²SCAN single point, 2 runs (18 atoms, 36 k-points, spin-polarised): 24 to 26 s each on 4 vCPUs (AMD EPYC).", "r²SCAN single point, 14 runs: from 10 s to 35 s (both of those: 18 atoms, 96 k-points, spin-polarised, light settings) on 16 vCPUs, summing to 4.7 min.", "r²SCAN relaxation, 3 runs (18 atoms): from 9 s (60 k-points, 2 steps) to 44 s (108 k-points, 10 steps) on 16 vCPUs (Intel Xeon), summing to 73 s.", "r²SCAN single point with band energies (18 atoms, 160 k-points, bands at 225 k-points): 22 s on 16 vCPUs (AMD EPYC).", "r²SCAN single point with density of states (18 atoms, 60 k-points, 480-point k-mesh for the density of states): 19 s on 16 vCPUs (Intel Xeon).", "r²SCAN+SOC single point with density of states (18 atoms, 60 k-points, 480-point k-mesh for the density of states): 95 s on 16 vCPUs (Intel Xeon).", "Together these used 2.3 vCPU-hours."]}}